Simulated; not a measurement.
{"material": "Two layers of MoSi₂N₄, parallel, at −2% biaxial strain", "series": ["Two layers of MoSi₂N₄, parallel: the biaxial strain changes"], "method": "Plane-wave PAW DFT in VASP, with static nuclei and a dipole correction, for a free-standing stack. It's relaxed in r²SCAN+rVV10 at 550 eV and 15×15 k-points, and again in each of rev-vdW-DF2, optB86b-vdW and LDA, on that method's own lattice. The lattice is the lone layer's, with the stated strain (positive is tensile). HSE06-D3(BJ) gives single points on the r²SCAN+rVV10 structures, at 450 eV and 6×6 k-points. Levels are generalised Kohn–Sham ones, on the mesh and the lines of symmetry, or for HSE06 on its mesh and at the main method's edges and valleys. Spin–orbit coupling is left out unless it's named, and starts with spin were tried in r²SCAN+rVV10. Each layer's type of structure is assumed, and it may never have been made in that form. The whole upper layer is shifted along the cell's long diagonal, and at each shift only its mean place in the plane is held. Each stacking keeps its symmetry, which in the hollows is threefold. Barriers and stresses are read from a Fourier series through those energies and slopes. Real bilayers switch by moving their walls, so the barrier gives no coercive field. The FFT grids are set by hand, so that compared runs share them, and VASP warns wherever one is under its accurate size.", "definitions": "In the eclipsed stacking the facing anions lie over each other, and the hollow ones are a third and two thirds of the cell's long diagonal from it. A stacking's letters are its planes' sites from the bottom, with capitals for the anions and a space between layers. Two layers are parallel if the sites run the same way from the first plane of each to its second. The binding energy is against the layers alone on the same lattice, per area of one interface, and a spacing is between the facing planes of atoms. The potential's step is the electrostatic potential in the vacuum above less that below, and so is positive where the dipole points up. An electron's vacuum level is that much higher below than above. The polarisation is the dipole per area, which is ε₀ times the step. The moved electrons are those that cross the middle of a gap as the layers are put together.", "known_errors": ["Against measurements, r²SCAN+rVV10's mean absolute error, as a share of their mean, is 16% for the steps of BN's and four dichalcogenides' parallel stacks of 2 to 6 layers (chiefly Wang et al., arXiv:2108.07659, and Cao et al., arXiv:2407.20303; 14 values, mostly too low; 18% in changes between like cases, with 13 of 16 the right way; mark met); 2.8% for a BN bilayer's steps up to 1.7 GPa (arXiv:2609.30491; 5 values, mostly too high; 13% in changes between like cases, with 10 of 10 the right way; mark met); 6% for the splittings at K between the layers of WSe₂ (2 values; 36% in changes between like cases, with 1 of 1 the right way; mark met); 7% for bilayers' shear modes (10 values, mostly too low; 29% in changes between like cases, with 4 of 4 the right way; mark met); 6% for their breathing modes (7 values, mostly too low; 48% in changes between like cases, with 5 of 5 the right way; mark met); 51% for a shear wall's width in WS₂ (Weston et al., arXiv:1911.12664, who don't define it; 1 value, too high; mark missed); 0.3% for hexagonal layers' lattice constants, against their bulk crystals' (11 values, mostly too high; 2.2% in changes between like cases, with 53 of 53 the right way; mark met); 1.6% for the distances between layers' middles, against their bulk crystals' (13 values, mostly too high; 3.4% in changes between like cases, with 67 of 67 the right way; mark met). The marks are our own, and were set beforehand.", "Barriers and binding energies weren't checked against measurements. In an early sample of these bilayers, the bridge's energy differs from the RPA's by 6% (40 cases, and 30% at worst) in r²SCAN+rVV10, and by 77% (40 cases, mostly above, and 124% at worst) in HSE06-D3(BJ). Neither the RPA nor HSE06-D3(BJ) has its own spacings, on which that energy depends steeply.", "The LDA has no long-range dispersion. Its binding energies in an early sample of bilayers differ from r²SCAN+rVV10's by 34% (144 cases, mostly below, and 50% at worst).", "In an early sample, Quantum ESPRESSO differs from VASP by 7% (47 cases, mostly below, and at worst −9.9 against +1.9 mV) in the step, and 11% (56 cases, mostly below, and 18% at worst) in the bridge's energy. Each such percentage is the sum of the differences' sizes over the sum of the values'. A later case can differ by more than the sample's worst.", "A Janus layer's own step differs between the codes through Quantum ESPRESSO's potentials, which were made for PBE. In one MoSSe layer its step is 11% under VASP's with PseudoDojo's and 5% over with SG15's, while harder potentials move VASP's by under 2%.", "Band edges and gaps weren't checked against measurements. These methods' gaps, HSE06's included, are usually under a free layer's quasiparticle gap."], "layers_from_the_bottom": [{"layer": "MoSi₂N₄", "structure": "of MoSi₂N₄'s type", "r²SCAN+rVV10": {"own_lattice_constant_A": 2.891, "strain_percent": -2.0, "size_of_its_own_step_V": 0.0}}], "symmetry": "The two hollow stackings are each other's mirror images, with the same energy and opposite dipoles. So only the first is listed, and the bridge and the eclipsed stacking have no vertical dipole.", "lattice_constant_A": {"r²SCAN+rVV10": 2.833, "rev-vdW-DF2": 2.845, "optB86b-vdW": 2.845, "LDA": 2.821}, "binding_energy_in_the_lower_hollow_meV_per_A2": {"r²SCAN+rVV10": 26.71, "LDA": 8.54}, "stackings": {"first hollow": {"sites": "AbBcBbA BcCaCcB", "spacing_A": {"r²SCAN+rVV10": 2.999, "rev-vdW-DF2": 2.998, "optB86b-vdW": 2.991, "LDA": 3.012}, "potential's_step_mV": {"r²SCAN+rVV10": 103.0, "rev-vdW-DF2": 107.3, "optB86b-vdW": 107.8, "LDA": 104.3, "HSE06-D3(BJ)": 99.3}, "upward_force_left_on_the_upper_layer_eV_per_A_per_cell": {"HSE06-D3(BJ)": -0.075}, "electrons_moved_up_1e12_per_cm2": {"r²SCAN+rVV10": [-2.04]}, "rise_of_the_mean_potential_at_the_atoms_between_the_layers_mV": {"r²SCAN+rVV10": 100.1, "rev-vdW-DF2": 104.8, "rev-vdW-DF2 with spin–orbit coupling": 104.8, "optB86b-vdW": 105.4, "LDA": 101.3, "HSE06": 96.8}, "shear_mode_of_rigid_layers_per_cm": {"r²SCAN+rVV10": 17.2, "rev-vdW-DF2": 16.4, "optB86b-vdW": 16.5, "LDA": 15.2}, "breathing_mode_of_rigid_layers_per_cm": {"r²SCAN+rVV10": 33.4, "rev-vdW-DF2": 32.2, "optB86b-vdW": 32.6, "LDA": 27.0}, "gap_eV": {"r²SCAN+rVV10": 2.312, "rev-vdW-DF2": 2.121, "rev-vdW-DF2 with spin–orbit coupling": 2.117, "optB86b-vdW": 2.124, "LDA": 2.152, "HSE06": 2.828}, "valence_and_conduction_edges_against_the_vacuum_above_eV": {"r²SCAN+rVV10": [-5.621, -3.309], "rev-vdW-DF2": [-5.718, -3.596], "rev-vdW-DF2 with spin–orbit coupling": [-5.718, -3.601], "optB86b-vdW": [-5.681, -3.556], "LDA": [-5.725, -3.572], "HSE06": [-6.044, -3.216]}, "their_places": {"r²SCAN+rVV10": ["Γ, with 86% and 14% on the layers from the bottom", "K, with 0% and 100% on the layers from the bottom"], "rev-vdW-DF2 with spin–orbit coupling": ["Γ, with 86% and 14% on the layers from the bottom", "K, with 0% and 100% on the layers from the bottom"], "HSE06": ["Γ, with 86% and 14% on the layers from the bottom", "K, with 0% and 100% on the layers from the bottom"]}}, "bridge": {"sites": "midway between the hollows", "energy_over_the_first_hollow_meV_per_cell": {"r²SCAN+rVV10": 10.73, "LDA": 7.9, "HSE06-D3(BJ)": 15.07}, "spacing_A": {"r²SCAN+rVV10": 3.071, "LDA": 3.103}, "upward_force_left_on_the_upper_layer_eV_per_A_per_cell": {"HSE06-D3(BJ)": -0.073}}, "eclipsed": {"sites": "AbBcBbA AbBcBbA", "energy_over_the_first_hollow_meV_per_cell": {"r²SCAN+rVV10": 56.64, "rev-vdW-DF2": 50.01, "optB86b-vdW": 51.1, "LDA": 35.08, "HSE06-D3(BJ)": 80.7}, "spacing_A": {"r²SCAN+rVV10": 3.447, "rev-vdW-DF2": 3.429, "optB86b-vdW": 3.416, "LDA": 3.572}, "upward_force_left_on_the_upper_layer_eV_per_A_per_cell": {"HSE06-D3(BJ)": -0.068}}}, "sliding_between_the_hollows": {"change_in_the_step_from_the_first_to_the_second_mV": {"r²SCAN+rVV10": -206.0, "rev-vdW-DF2": -214.7, "optB86b-vdW": -215.6, "LDA": -208.7, "HSE06-D3(BJ)": -198.6}, "half_the_change_in_polarisation_pC_per_m": {"r²SCAN+rVV10": 0.912, "rev-vdW-DF2": 0.95, "optB86b-vdW": 0.955, "LDA": 0.924, "HSE06-D3(BJ)": 0.879}, "methods_agree_on_that_change's_sign": "yes", "barrier_from_the_lower_hollow_meV_per_cell": {"r²SCAN+rVV10": 10.73, "LDA": 7.9}, "barrier_from_the_lower_hollow_meV_per_A2": {"r²SCAN+rVV10": 1.544, "LDA": 1.146}, "largest_shear_stress_out_of_the_lower_hollow_MPa": {"r²SCAN+rVV10": 473.0, "rev-vdW-DF2": 419.0, "optB86b-vdW": 426.0, "LDA": 355.0}}, "lone_wall_between_opposite_domains": {"model": "These are worked out from each method's sliding curve and the layer's stiffness, by the continuum Frenkel–Kontorova model of two flat sheets that share the strain, and not from a cell with a wall in it. A shear wall runs along the slip, and a tensile one across it. The width is the slip over its steepest gradient.", "layer's_C11_and_C12_N_per_m": {"r²SCAN+rVV10": [648.3, 205.3], "rev-vdW-DF2": [604.7, 191.9], "optB86b-vdW": [604.9, 192.5], "LDA": [626.4, 206.5]}, "shear_wall's_energy_eV_per_nm": {"r²SCAN+rVV10": 1.576, "rev-vdW-DF2": 1.444, "optB86b-vdW": 1.453, "LDA": 1.327}, "shear_wall's_width_nm": {"r²SCAN+rVV10": 7.74, "rev-vdW-DF2": 7.95, "optB86b-vdW": 7.88, "LDA": 8.71}, "tensile_wall's_energy_eV_per_nm": {"r²SCAN+rVV10": 2.696, "rev-vdW-DF2": 2.471, "optB86b-vdW": 2.489, "LDA": 2.292}, "tensile_wall's_width_nm": {"r²SCAN+rVV10": 13.24, "rev-vdW-DF2": 13.6, "optB86b-vdW": 13.5, "LDA": 15.04}}, "r²SCAN+rVV10_along_the_long_diagonal": {"shift_from_the_eclipsed_stacking_A": [0.0, 0.818, 1.636, 2.045, 2.454], "energy_meV_per_cell": [56.64, 32.98, 0.0, 5.9, 10.73], "spacing_A": [3.447, 3.222, 2.999, 3.03, 3.071], "potential's_step_mV": [0.0, 21.6, 103.0, 69.9, 0.0]}, "r²SCAN+rVV10_structure_in_the_first_hollow": {"cell_A": [[2.4535, -1.4165, 0.0], [2.4535, 1.4165, 0.0], [0.0, 0.0, 32.0]], "fractional_positions": {"N": "0.0000 0.0000 0.2336; 0.3333 0.3333 0.3039; 0.3333 0.3333 0.3829; 0.0000 0.0000 0.4531; 0.3333 0.3333 0.5469; 0.6667 0.6667 0.6171; 0.6667 0.6667 0.6961; 0.3333 0.3333 0.7664", "Si": "0.3333 0.3333 0.2498; 0.3333 0.3333 0.4370; 0.6667 0.6667 0.5630; 0.6667 0.6667 0.7502", "Mo": "0.6667 0.6667 0.3434; 0.0000 0.0000 0.6566"}}, "run_times": ["r²SCAN+rVV10 relaxation in VASP, 8 runs (7 to 14 atoms): 88 to 1,060 s each on 16 vCPUs (AMD EPYC).", "r²SCAN+rVV10 relaxation in VASP, 4 runs (14 atoms): 508 to 928 s each on 32 vCPUs (AMD EPYC, Intel Xeon).", "r²SCAN+rVV10 single point and bands in VASP (14 atoms): 251 s on 32 vCPUs (AMD EPYC).", "r²SCAN+rVV10 single points in VASP (14 atoms): 1,366 s on 16 vCPUs (AMD EPYC).", "rev-vdW-DF2 relaxation in VASP, 3 runs (7 atoms): 74 to 238 s each on 8 vCPUs (AMD EPYC).", "rev-vdW-DF2 relaxation in VASP, 7 runs (7 to 14 atoms): 203 to 537 s each on 16 vCPUs (AMD EPYC).", "rev-vdW-DF2 single point and bands in VASP (14 atoms): 175 s on 32 vCPUs (AMD EPYC).", "rev-vdW-DF2 single point and bands with spin–orbit coupling in VASP (14 atoms): 881 s on 32 vCPUs (AMD EPYC).", "rev-vdW-DF2 single points in VASP (14 atoms): 896 s on 16 vCPUs (AMD EPYC).", "optB86b-vdW relaxation in VASP, 3 runs (7 atoms): 111 to 247 s each on 8 vCPUs (AMD EPYC).", "optB86b-vdW relaxation in VASP, 7 runs (7 to 14 atoms): 219 to 698 s each on 16 vCPUs (AMD EPYC, Intel Xeon).", "optB86b-vdW single point and bands in VASP (14 atoms): 140 s on 32 vCPUs (AMD EPYC).", "optB86b-vdW single points in VASP (14 atoms): 624 s on 16 vCPUs (AMD EPYC).", "LDA relaxation in VASP, 3 runs (7 atoms): 70 to 147 s each on 8 vCPUs (AMD EPYC).", "LDA relaxation in VASP, 7 runs (7 to 14 atoms): 137 to 835 s each on 16 vCPUs (AMD EPYC, Intel Xeon).", "LDA single point and bands in VASP (14 atoms): 87 s on 32 vCPUs (Intel Xeon).", "LDA single points in VASP (14 atoms): 486 s on 16 vCPUs (AMD EPYC).", "HSE06-D3(BJ) single point in VASP, 3 runs (14 atoms): 668 to 1,206 s each on 32 vCPUs (AMD EPYC).", "r²SCAN+rVV10 single points with spin in VASP (14 atoms): 1,060 s on 16 vCPUs (AMD EPYC).", "r²SCAN+rVV10 single points of the layers, together and alone, in VASP (14 atoms): 400 s on 16 vCPUs (AMD EPYC)."]}